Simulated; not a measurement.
{"formula": "TiPt6Sb", "space_group": "P4/mmm", "property": "electric field gradients and quadrupole couplings", "method": {"name": "r²SCAN", "program": "dft", "known_error": "These runs use's own PAW data, which differ from the ground state's."}, "notes": ["The gradients are for atoms at rest. Vzz is the tensor's principal value of largest size. A coupling is the size of eQVzz/h, for the isotope's tabulated quadrupole moment Q (Stone, IAEA, INDC(NDS)-0833, 2021). A site's number counts its element's sites in the structure's order.", "Spin–orbit coupling is left out, which can move the gradients at and beside Pt and Sb. In our tests it moved some heavy elements' by next to nothing, and Bi's in Bi₂Se₃ by over half."], "caution": "Some of these results are doubtful; see the notes after them.", "values": {"sites": {"Ti": {"Vzz_1e21_V_per_m2": -0.45, "asymmetry": 0.0, "isotope": "49Ti", "quadrupole_coupling_size_MHz": 2.68, "highest_NQR_line_MHz": 0.573}, "Pt1": {"Vzz_1e21_V_per_m2": -10.7, "asymmetry": 0.0, "Vzz_axis": "along c"}, "Pt2": {"Vzz_1e21_V_per_m2": -19.9, "asymmetry": 0.0, "Vzz_axis": "along c"}, "Pt3": {"Vzz_1e21_V_per_m2": -14.3, "asymmetry": 0.02, "Vzz_axis": "at right angles to c"}, "Sb": {"Vzz_1e21_V_per_m2": 2.86, "asymmetry": 0.0, "isotope": "121Sb", "quadrupole_coupling_size_MHz": 37.6, "highest_NQR_line_MHz": 11.3}}}, "structure": {"cell": {"a": 3.968, "c": 8.071}, "sites": [["Ti", "1a", 0, 0, 0], ["Pt", "1c", 0.5, 0.5, 0], ["Pt", "1d", 0.5, 0.5, 0.5], ["Pt", "4i", 0, 0.5, 0.2351], ["Sb", "1b", 0, 0, 0.5]], "relaxed_in": "r²SCAN", "starting_structure": "a calculated one from the Alexandria database"}, "ground_state": {"method": "r²SCAN", "program": "dft", "energy_above_hull_meV_per_atom": 80, "magnetic_order": "none"}, "notes_on_the_results": {"notes": ["By Löwdin's projections in the DFT code, Pt1's d orbitals hold 8.97 electrons, and dxy + dx²−y² − (dxz + dyz)/2 − dz² is −0.03, with z along the axis of Vzz; Pt2's d orbitals hold 9.11 electrons, and dxy + dx²−y² − (dxz + dyz)/2 − dz² is −0.05, with z along the axis of Vzz; Pt3's d orbitals hold 9.04 electrons, and dxy + dx²−y² − (dxz + dyz)/2 − dz² is −0.01, with z along the axis of Vzz. These counts move charge from anions to cations, so they compare only between sites with like neighbours, and to about 0.03 electron. A positive imbalance makes Vzz more positive, but uneven p orbitals, which aren't counted, often outweigh it.", "The gradient at Pt1, Pt2 and Pt3 is what is left of large parts that cancel.", "At Ti and Sb, a coarser mesh of k-points may change the gradient by up to a quarter, or by 0.04 × 10²¹ V/m² where it is small.", "We haven't compared a gradient at Pt1, Pt2 and Pt3 with measurement, so the known error doesn't cover it."]}, "run_times": {"this_property": ["r²SCAN single point with electric field gradients (8 atoms, 3,150 k-points): 61 s on 4 vCPUs (Intel Xeon).", "r²SCAN single point with electric field gradients on a coarser k-mesh as a check (8 atoms, 1,440 k-points): 87 s on 4 vCPUs (Intel Xeon).", "r²SCAN single point (8 atoms, 648 k-points): 18 s on 4 vCPUs (AMD EPYC).", "Together these used 11 vCPU-minutes."]}}